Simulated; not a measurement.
{"formula": "BaV2SbO8", "space_group": "P-3", "property": "relaxed structure and formation energy", "method": {"name": "r²SCAN+U (U = 1 eV on V)", "program": "dft", "known_error": "On oxides and halides with a U in our tests, it missed measured formation enthalpies by 0.03 eV per atom and volumes by 1% on average. Its competing phases and elements may have used any of our builds. Put on one zero, their energies agreed within 0.13 meV per atom in nine of ten, but about one magnetic run in fifty ended in another state."}, "notes": ["A learned potential took the relaxation's first steps, and DFT finished it. No distortion of lower symmetry was looked for, except any that an order of spins or orbitals brings, so the crystal may be unstable against one.", "The values with spin–orbit coupling rest on a further run, with no atom moved and the spins started along c. All the others leave it out.", "The hull is built from a list of measured and predicted phases of these elements, in the same method. Most of those were relaxed by a learned potential and then loosely by DFT, which in a few left the potential's cell as it was.", "The energies of the metals with a U, and of O₂, F₂ and Cl₂, each have a shift that is fitted to measured formation enthalpies.", "The states at the Fermi level are averaged over about 0.1 eV.", "A label such as O1 counts that element's sites, in the structure's order.", "The formation energy is relative to bcc Ba, V's fitted energy, rhombohedral Sb and O₂'s fitted energy.", "Our list of phases has no other structure of this formula, so none was compared.", "r²SCAN+U can choose the wrong magnetic order, or give one to a crystal that really has none."], "caution": "Some of these results are doubtful; see the notes after them.", "values": {"formation_energy_eV_per_atom": -2.365, "energy_above_hull_meV_per_atom": 97, "band_gap_eV": 0.0, "states_at_fermi_level_per_eV_per_atom": 0.2, "unenhanced_sommerfeld_coefficient_mJ_per_K2_per_mol_of_atoms": 0.47, "density_g_per_cm3": 4.39, "volume_Å3_per_atom": 15.42, "magnetic_order": "ferromagnetic", "kind_of_order_is_decided_in_this_method": false, "net_moment_μB_per_formula_unit": 0.86, "formation_energy_with_spin_orbit_eV_per_atom": -2.361, "band_gap_with_spin_orbit_eV": 0.0, "states_at_fermi_level_with_spin_orbit_per_eV_per_atom": 0.2, "dimensions_of_bonding": 3, "is_polar": false, "nearest_neighbours_Å": {"V–O": 1.65, "Sb–O": 2.03, "Ba–O": 2.93}, "neighbours": {"Ba": "12 O (6 at 2.93 and 6 at 3.11 Å) [distorted BaO₁₂ cuboctahedron]", "V": "4 O (1 at 1.65 and 3 at 1.75 Å) [VO₄ tetrahedron]", "Sb": "6 O at 2.03 Å [SbO₆ octahedron, angles 85 to 95°]", "O1": "1 V at 1.65 Å and 3 Ba at 3.11 Å", "O2": "1 V at 1.75 Å, 1 Sb at 2.03 Å (V–O–Sb 141°) and 1 Ba at 2.93 Å"}, "shortest_distances_of_other_pairs_Å": {"V–Sb": 3.56, "Ba–V": 3.66, "Ba–Sb": 3.73}, "lowest_mixture_of_other_formulas": [{"formula": "BaV3O8", "space_group": "P2_1/m", "share_of_atoms": 0.6, "formation_energy_eV_per_atom": -2.667, "structure_is_from": "the Materials Project"}, {"formula": "BaSb2O6", "space_group": "P-31m", "share_of_atoms": 0.3, "formation_energy_eV_per_atom": -2.174, "structure_is_from": "the Materials Project"}, {"formula": "VSbO4", "space_group": "I4_1md", "share_of_atoms": 0.1, "formation_energy_eV_per_atom": -2.094, "structure_is_from": "the Materials Project"}], "energy_above_that_mixture_meV_per_atom": 97}, "structure": {"cell": {"a": 5.353, "c": 7.458}, "sites": [["Ba", "1a", 0, 0, 0], ["V", "2d", "1/3", "2/3", 0.2627], ["Sb", "1b", 0, 0, 0.5], ["O", "2d", "1/3", "2/3", 0.0417], ["O", "6g", 0.0633, 0.3229, 0.3309]], "relaxed_in": "r²SCAN+U (U = 1 eV on V)", "before_relaxation": {"source": "a calculated one from the Alexandria database", "space_group": "P-3", "cell": {"a": 5.568, "c": 7.531}, "sites": [["Ba", "1a", 0, 0, 0], ["V", "2d", "1/3", "2/3", 0.2579], ["Sb", "1b", 0, 0, 0.5], ["O", "2d", "1/3", "2/3", 0.035], ["O", "6g", 0.0919, 0.323, 0.3254]]}}, "notes_on_the_results": {"notes": ["Through its 12 O, Ba shares faces with 2 Sb, and edges with 6 Ba and 6 V. Through its 4 O, V shares edges with 3 Ba, and corners with 3 Sb. Through its 6 O, Sb shares faces with 2 Ba, and corners with 6 V.", "The magnetic order is undecided, since the lowest states are too close to rank with confidence.", "Occupations of the d shells' natural orbitals, out of 1 for each spin, with U = 1 eV on V: V, majority 0.38 × 3, 0.32 × 2 and minority 0.34, 0.32 × 2, 0.25 × 2.", "The electrons with a U may settle in several states, and this is the lowest that a search found in this cell.", "It has no gap, as the valence and conduction bands overlap, by at least 0.34 eV.", "With spin–orbit coupling it has no gap, as the valence and conduction bands, of both spins together, overlap by at least 0.34 eV. Without it there is none, as they overlap by at least 0.34 eV. The two overlaps come from different k-points, so a change in them needn't all be the coupling's.", "The crystal comes out as a metal with its U, which suits insulators: a U favours moments, and an order of charges or orbitals that would open a gap can be missed."]}, "run_times": {"relaxation_and_ground_state": ["The learned potential PET-OMat, first guess at the structure, which DFT may not use (12 atoms): 7 s on 4 vCPUs (Intel Xeon).", "r²SCAN+U single point, 7 runs (12 atoms): from 8 s (24 k-points, spin-polarised, light settings) to 31 s (48 k-points, spin-polarised) on 4 vCPUs, summing to 1.7 min.", "r²SCAN+U single point, 8 runs (spin-polarised): from 9 s (24 atoms, 72 k-points, light settings) to 22 s (24 atoms, 243 k-points) on 16 vCPUs, summing to 2.2 min.", "r²SCAN+U search for the lowest filling of the orbitals, 2 runs (12 atoms, 18 k-points, spin-polarised, light settings): 9 s each on 4 vCPUs (AMD EPYC).", "r²SCAN+U relaxation (12 atoms, 192 k-points, spin-polarised, 9 steps): 21 s on 16 vCPUs (AMD EPYC).", "r²SCAN+U single point with band energies, 4 runs (12 atoms, 486 k-points, spin-polarised): from 14 s (bands at 10 k-points) to 19 s (bands at 47 k-points) on 16 vCPUs (AMD EPYC), summing to 66 s.", "r²SCAN+U single point with density of states (12 atoms, 144 k-points, 1,152-point k-mesh for the density of states, spin-polarised): 9 s on 16 vCPUs (AMD EPYC).", "r²SCAN+U+SOC single point with density of states (12 atoms, 144 k-points, 1,152-point k-mesh for the density of states): 44 s on 16 vCPUs (AMD EPYC).", "r²SCAN+U+SOC single point with band energies (12 atoms, 144 k-points, bands at 15 k-points): 21 s on 16 vCPUs (AMD EPYC).", "Together these used 86 vCPU-minutes."]}}